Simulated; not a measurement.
{"formula": "Ca5As3", "space_group": "P6_3/mcm", "property": "Bader charges", "method": {"name": "r²SCAN+rVV10, with Bader's analysis of the density", "program": "our DFT code", "known_error": "In our tests on over 100 crystals, our DFT code's and VASP's mean charges of an element differed by 0.01 e in the median, and by about 0.3 e at most, in perchlorates, where our DFT code's match a calculation with all the electrons."}, "notes": ["Sites are numbered by element in the order of the structure's list, and are given only where an element's atoms differ by 0.05 e or more.", "A Bader charge is not an oxidation state: in a salt it's usually smaller, and in an alloy it also counts how the atoms share the space.", "Our own script averages the atoms' charges, and gives any maximum of the density on a bond between two like atoms of a non-metal or metalloid to those atoms.", "Electrons between the atoms, as in an electride, count as an atom's unless the density has a maximum there.", "The remaining notes are on the crystal's structure and ground state.", "r²SCAN+rVV10 can give a metal moments that are too large, or that the real one lacks, and can choose the wrong order."], "caution": "The crystal's structure or ground state is in some doubt; see the notes after the results.", "structure": {"cell": {"a": 8.458, "c": 6.722}, "sites": [["Ca", "4d", "1/3", "2/3", 0], ["Ca", "6g", 0.2538, 0, 0.25], ["As", "6g", 0.6106, 0, 0.25]], "relaxed_in": "r²SCAN+rVV10", "starting_structure": "a calculated one from the Materials Project"}, "values": {"mean_charges_e": {"Ca": 1.34, "As": -2.12}, "charges_of_unlike_sites_e": {"Ca1": 1.37, "Ca2": 1.31}, "mean_basin_volumes_Å3": {"Ca": 15.6, "As": 41.2}, "electrons_outside_the_atoms_per_formula_unit": 0.34}, "ground_state": {"method": "r²SCAN+rVV10", "program": "our DFT code", "energy_above_hull_meV_per_atom": 0, "magnetic_order": "ferromagnetic", "kind_of_order_is_decided_in_this_method": false}, "notes_on_the_results": {"notes": ["The density has maxima away from the nuclei, whose 0.34 electrons per formula unit belong to no atom.", "The basins leave out 3% of the cell, where the density is under 0.001 electrons per bohr³ or belongs to no atom.", "The remaining notes are on the crystal's structure and ground state.", "The magnetic order is undecided, since a rougher run with opposed spins, which are slight within the atomic spheres, ended near or below parallel spins and wasn't followed up."]}, "run_times": {"this_property": ["Our DFT code, r²SCAN+rVV10 single point with Bader charges (16 atoms, 288 k-points, spin-polarised): 49 s on 16 vCPUs (AMD EPYC)."]}}